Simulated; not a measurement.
{"formula": "YbBPO5", "space_group": "P3_221", "property": "band gap", "method": {"name": "HSE06, without phonons or spin–orbit coupling, but for the values that name the coupling", "program": "dft", "known_error": "In our tests on two compounds of divalent ytterbium, HSE06's gap without spin–orbit coupling was 0.3 and 0.85 eV narrower than the measured one."}, "notes": ["The change that spin–orbit coupling makes to the gap is from HSE06 made self-consistent with it.", "HSE06 puts ytterbium's filled 4f levels too high, so a gap that starts from them is too narrow, and far too narrow with the coupling.", "The remaining notes are on the crystal's structure and ground state.", "r²SCAN binds trivalent Yb too weakly, by about 0.6 eV for each Yb atom beyond its usual error, and divalent YbCl₂ by 0.4, in our tests against measurement.", "r²SCAN puts ytterbium's filled 4f states too high, so the real gap may be much wider than r²SCAN's."], "structure": {"cell": {"a": 6.678, "c": 6.721}, "sites": [["Yb", "3a", 0.3998, 0, "2/3"], ["B", "3a", 0.8986, 0, "2/3"], ["P", "3b", 0.4157, 0, "1/6"], ["O", "3b", 0.9522, 0, "1/6"], ["O", "6c", 0.1349, 0.5988, 0.6801], ["O", "6c", 0.1572, 0.3477, 0.9593]], "relaxed_in": "r²SCAN", "starting_structure": "a guess, made by putting other elements into another crystal's structure, and relaxing or resizing it with learned potentials"}, "values": {"band_gap_eV": 3.37, "gap_type": "indirect, but nearly direct", "valence_top_at": "H", "conduction_bottom_at": "Γ", "least_direct_gap_eV": 3.38, "least_direct_gap_at": "Γ", "band_gap_with_spin_orbit_eV": 2.72, "gap_type_with_spin_orbit": "direct, or nearly so", "least_direct_gap_with_spin_orbit_eV": 2.72}, "ground_state": {"method": "r²SCAN", "program": "dft", "energy_above_hull_meV_per_atom": 71, "band_gap_eV": 0.79, "band_gap_with_spin_orbit_eV": 0.23, "magnetic_order": "none"}, "run_times": {"this_property": ["HSE06 single point with band energies (24 atoms, 4×4×4 k-mesh, bands at 2 k-points): 2.4 min on 16 vCPUs (Intel Xeon).", "HSE06 single point (24 atoms, 18 k-points): 42 s on 16 vCPUs (Intel Xeon).", "HSE06+SOC single point (24 atoms, 18 k-points): 3.5 min on 16 vCPUs (Intel Xeon).", "Together these used 1.8 vCPU-hours."]}}